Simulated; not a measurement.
{"formula": "Ba2Pt4ZnSb3", "space_group": "P-4m2", "property": "electric field gradients and quadrupole couplings", "method": {"name": "r²SCAN", "program": "dft", "known_error": "These runs use's own PAW data, which differ from the ground state's."}, "notes": ["The gradients are for atoms at rest. Vzz is the tensor's principal value of largest size. A coupling is the size of eQVzz/h, for the isotope's tabulated quadrupole moment Q (Stone, IAEA, INDC(NDS)-0833, 2021). A site's number counts its element's sites in the structure's order.", "Spin–orbit coupling is left out, which can move the gradients at and beside Pt and Sb. In our tests it moved some heavy elements' by next to nothing, and Bi's in Bi₂Se₃ by over half."], "caution": "Some of these results are doubtful; see the notes after them.", "structure": {"cell": {"a": 4.724, "c": 10.5}, "sites": [["Ba", "2g", 0, 0.5, 0.2522], ["Pt", "1a", 0, 0, 0], ["Pt", "1b", 0.5, 0.5, 0], ["Pt", "2g", 0, 0.5, 0.6157], ["Zn", "1c", 0.5, 0.5, 0.5], ["Sb", "1d", 0, 0, 0.5], ["Sb", "2g", 0, 0.5, 0.8749]], "relaxed_in": "r²SCAN", "starting_structure": "a calculated one from the Alexandria database"}, "values": {"sites": {"Ba": {"Vzz_1e21_V_per_m2": 1.74, "asymmetry": 0.25, "isotope": "137Ba", "quadrupole_coupling_size_MHz": 9.95, "highest_NQR_line_MHz": 5.03}, "Pt1": {"Vzz_1e21_V_per_m2": 4.25, "asymmetry": 0.0, "Vzz_axis": "along c"}, "Pt2": {"Vzz_1e21_V_per_m2": 2.72, "asymmetry": 0.0, "Vzz_axis": "along c"}, "Pt3": {"Vzz_1e21_V_per_m2": 21.9, "asymmetry": 0.38, "Vzz_axis": "at right angles to c"}, "Zn": {"Vzz_1e21_V_per_m2": 3.94, "asymmetry": 0.0, "isotope": "67Zn", "quadrupole_coupling_size_MHz": 11.6, "highest_NQR_line_MHz": 3.49}, "Sb1": {"Vzz_1e21_V_per_m2": -9.07, "asymmetry": 0.0, "isotope": "121Sb", "quadrupole_coupling_size_MHz": 119, "highest_NQR_line_MHz": 35.7}, "Sb2": {"Vzz_1e21_V_per_m2": -2.33, "asymmetry": 0.91, "isotope": "121Sb", "quadrupole_coupling_size_MHz": 30.6, "highest_NQR_line_MHz": 8.22}}}, "ground_state": {"method": "r²SCAN", "program": "dft", "energy_above_hull_meV_per_atom": 29, "magnetic_order": "none"}, "notes_on_the_results": {"notes": ["By Löwdin's projections in the DFT code, Pt1's d orbitals hold 9.14 electrons, and dxy + dx²−y² − (dxz + dyz)/2 − dz² is 0.00, with z along the axis of Vzz; Pt2's d orbitals hold 9.14 electrons, and dxy + dx²−y² − (dxz + dyz)/2 − dz² is 0.00, with z along the axis of Vzz; Pt3's d orbitals hold 9.18 electrons, and dxy + dx²−y² − (dxz + dyz)/2 − dz² is −0.05, with z along the axis of Vzz. These counts move charge from anions to cations, so they compare only between sites with like neighbours, and to about 0.03 electron. A positive imbalance makes Vzz more positive, but uneven p orbitals, which aren't counted, often outweigh it.", "The gradient at Pt1, Pt2 and Pt3 is what is left of large parts that cancel.", "At Ba, Zn, Sb1 and Sb2, a coarser mesh of k-points may change the gradient by up to a quarter, or by 0.04 × 10²¹ V/m² where it is small.", "We haven't compared a gradient at Pt1, Pt2 and Pt3 with measurement, so the known error doesn't cover it.", "Where the asymmetry is near 1, Vzz's sign and axis say little."]}, "run_times": {"this_property": ["r²SCAN single point with electric field gradients (10 atoms, 1,690 k-points): 2.4 min on 4 vCPUs (Intel Xeon).", "r²SCAN single point with electric field gradients on a coarser k-mesh as a check (10 atoms, 768 k-points): 90 s on 4 vCPUs (Intel Xeon).", "r²SCAN single point (10 atoms, 384 k-points): 34 s on 4 vCPUs (AMD EPYC).", "Together these used 18 vCPU-minutes."]}}